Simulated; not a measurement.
{"formula": "Li4Fe3AlO8", "space_group": "R-3m", "property": "refractive index and optical absorption", "method": {"name": "r²SCAN+U by independent particles, moved to HSE06's gap, without excitons, local fields, phonons or spin–orbit coupling", "program": "dft", "known_error": "We have no test on magnets, and in our tests on 54 other crystals with direct gaps over 1.2 eV, it missed the refractive index measured below the gap by 3% on average."}, "notes": ["In a magnet one shift for all transitions is crude, and those within an ion's own shell, which colour many such crystals, are missing.", "The onsets share the error of HSE06's gap. In our tests on 44 magnetic insulators of 3d metals, HSE06 missed the measured gap, mostly an edge of absorption, by 0.7 eV on average, and was usually too wide.", "The remaining notes are on the crystal's structure and ground state.", "In our tests on oxides, the gap in r²SCAN with a U missed measured ones by 0.5 eV on average, and was about as often too wide as too narrow.", "r²SCAN+U can choose the wrong magnetic order, or give one to a crystal that really has none."], "structure": {"cell": {"a": 5.842, "c": 14.414}, "sites": [["Li", "3a", 0, 0, 0], ["Li", "9e", 0.5, 0, 0], ["Fe", "9d", 0.5, 0, 0.5], ["Al", "3b", 0, 0, 0.5], ["O", "6c", 0, 0, 0.2442], ["O", "18h", 0.1598, 0.8402, 0.5746]], "relaxed_in": "r²SCAN+U (U = 2.5 eV on Fe)", "starting_structure": "a calculated one, made by putting other elements into a structure from the Materials Project or the Crystallography Open Database and relaxing it with the learned potential PET-OMat"}, "values": {"refractive_index_at_long_wavelengths": 1.99, "electronic_permittivity": 3.94, "refractive_index_at_589_nm": 2.05, "refractive_index_at_589_nm_by_polarisation": {"across c": 2.1, "along c": 1.94}, "birefringence_at_long_wavelengths": 0.143, "birefringence_at_589_nm": 0.17, "abbe_number": 20, "onset_of_direct_absorption_at_1_per_μm_eV": 3.74, "onset_above_band_gap_eV": 0.8, "onset_of_direct_absorption_at_10_per_μm_eV": 4.33, "direct_absorption_at_589_nm_per_μm": 0, "efficiency_of_an_ideal_solar_cell_0.5_μm_thick_by_direct_absorption_percent": 1.2}, "ground_state": {"method": "r²SCAN+U", "program": "dft", "energy_above_hull_meV_per_atom": 34, "magnetic_order": "antiferromagnetic"}, "notes_on_the_results": {"notes": ["Every transition is moved up by 0.97 eV, which makes the least direct gap 2.94 eV, as in HSE06. That is also its band gap. The calculated cell, of 32 atoms, is nearly 8 copies of a smaller one, whose bands it folds together, so the least direct gap here may be an indirect gap of that smaller cell.", "The transition across r²SCAN+U's least direct gap is forbidden or nearly so: its Kane energy 2|p|²/m is under 0.01 eV. The first transition at that point whose mean Kane energy is 1 eV or more lies 0.83 eV higher.", "Direct absorption that is under 1 per μm, but can still matter in a thick piece, begins at the least direct gap of 2.94 eV.", "The polarisations' onsets lie close together: their spread, from where one reaches 1 per μm to where all do, is 0.02 eV.", "Up to 10 eV, the mean ε₂, smoothed by 0.1 eV, has peaks of 4.7 at 6.1 eV, 4.0 at 7.0 eV and 2.6 at 9.5 eV.", "Sunlight (AM1.5G) offers 2.2 mA/cm² above the band gap of 2.94 eV, of which a film 500 nm thick on a mirror, with no reflection at its front, absorbs 0.5. With only the radiative loss of a perfect absorber with that gap, a film's efficiency would be 1.2%."]}, "run_times": {"this_property": ["HSE06 single point with band energies (32 atoms, 36 k-points, bands at 2 k-points, spin-polarised): 73 s on 16 vCPUs (Intel Xeon).", "r²SCAN+U single point with independent-particle optics (32 atoms, 200 k-points, 214 bands, k·p interpolation between the k-points, spin-polarised): 2.1 min on 16 vCPUs (Intel Xeon).", "r²SCAN+U single point with independent-particle optics (32 atoms, 200 k-points, 1 k-point for the optics, 71 empty bands, spin-polarised): 61 s on 16 vCPUs (Intel Xeon).", "Together these used 70 vCPU-minutes."]}}